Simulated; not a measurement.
{"series": "decomposition of an adsorbed fragment, as the site changes (reaction: In(CH₃)₂* → InCH₃* + CH₃*; crystal: Ge; face: (001)-2×1; cover of the other sites: none; other atom's group: CH₃)", "what_changes": "the site", "about": "These values are gathered from the members' own records, and the series may have further members that aren't given here. A pair of members is compared in the methods that have both. The methods disagree on it if two put it in opposite orders, each by more than any stated margin, and it's otherwise too close to tell if one is within that margin. Signs are counted likewise. A percentage is null where the mean size is within the margin. Agreement between methods doesn't show that they're right.", "quantities": [{"quantity": "the reaction energy, in eV", "methods_and_checks": ["Plane-wave PAW DFT on slabs in the DFT code, with no zero-point terms. A learned potential proposed the structures, r²SCAN+rVV10 converged them, and any other method is a single point on those. This sort of step missed our check against measurements. Against a barrier that we estimated from the measured lifetime of SiH₃ on Si(001) and an assumed prefactor, with zero-point terms added and the lowest of our mechanisms, r²SCAN+rVV10 was 0.34 eV too low (36% of its size). On the same structures the error was 0.34 eV (37%) in HSE06-D3(BJ), 0.53 eV (56%) in rev-vdW-DF2, 0.40 eV (43%) in RPBE. RPBE has no dispersion term, so can put a state that dispersion binds, as it does a large adsorbed molecule, far too high. The methods' agreement is therefore also counted without it."], "members": [{"member": "at neighbouring atoms of two dimers in one row (Ge–In(CH₃)₂ and Ge–CH₃)", "note": "Its own record lists a doubt.", "r²SCAN+rVV10": -0.94, "HSE06-D3(BJ)": -0.95, "rev-vdW-DF2": -0.81, "RPBE": -0.74}, {"member": "at the two atoms of one dimer (Ge–In(CH₃)₂ and Ge–CH₃)", "r²SCAN+rVV10": -1.12, "HSE06-D3(BJ)": -1.04, "rev-vdW-DF2": -0.92, "RPBE": -0.81}], "agreement": {"margin": 0.03, "all methods but RPBE": {"on_each_member's_sign": {"agree": 2, "disagree": 0}, "on_each_pair's_order": {"agree": 1, "disagree": 0}}, "all methods": {"on_each_member's_sign": {"agree": 2, "disagree": 0}, "on_each_pair's_order": {"agree": 1, "disagree": 0}}, "HSE06-D3(BJ) against r²SCAN+rVV10": {"on_each_member's_sign": {"agree": 2, "disagree": 0}, "on_each_pair's_order": {"agree": 1, "disagree": 0}, "mean_difference": 0.035, "mean_absolute_difference_as_percent_of_the_mean_size": 4.4, "mean_absolute_difference_in_changes_between_members_as_percent_of_their_mean_size": 50.0}, "rev-vdW-DF2 against r²SCAN+rVV10": {"on_each_member's_sign": {"agree": 2, "disagree": 0}, "on_each_pair's_order": {"agree": 1, "disagree": 0}, "mean_difference": 0.165, "mean_absolute_difference_as_percent_of_the_mean_size": 16.0, "mean_absolute_difference_in_changes_between_members_as_percent_of_their_mean_size": 38.9}, "RPBE against r²SCAN+rVV10": {"on_each_member's_sign": {"agree": 2, "disagree": 0}, "on_each_pair's_order": {"agree": 1, "disagree": 0}, "mean_difference": 0.255, "mean_absolute_difference_as_percent_of_the_mean_size": 24.8, "mean_absolute_difference_in_changes_between_members_as_percent_of_their_mean_size": 61.1}}}]}